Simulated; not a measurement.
{"molecule": "TiMe", "what": "How methyltitanium ionises, takes up an electron and breaks into ions, in the gas", "formula": "CH3Ti", "ligands": {"Me": "methyl"}, "about": "Each species is calculated as one molecule in vacuum, in its lowest form found. Molecules are chosen to fill series, and some have never been made.", "series": ["The ions of MMe, in the gas", "The ions of TiX, in the gas", "The ions of TiCpₙMe, in the gas", "The ions of TiMeₙ, in the gas", "The ions of TiMeFₙ, in the gas", "The ions of TiMeClₙ, in the gas", "Ions by the loss of Me from MMe, in the gas", "Ions by the loss of X from TiX, in the gas", "Ions by the loss of Me from TiCpₙMe, in the gas", "Ions by the loss of Me from TiMeₙ, in the gas", "Ions by the loss of Me from TiMeFₙ, in the gas", "Ions by the loss of Me from TiMeClₙ, in the gas"], "method": {"program": "PySCF 2.15.1, with density fitting. Our own code converges most of its orbitals, by direct minimisation, moves the atoms, and does some of its sums in a faster order.", "structures": "Relaxed in ωB97X-D3(BJ) and def2-TZVP (def2-SVP on C and H past 12 atoms), with core potentials beyond Kr, and with diffuse s and p functions for an anion. Differences of its forces gave the harmonic vibrations. Hirshfeld's charges and spins rest on spherical, spin-restricted Hartree–Fock atoms in their ground configurations, with fractional fillings.", "search": "A neutral's shapes, conformers and spins were searched with the learned potential OrbMol-v2, and then with DFT. Each ion was relaxed in its likely spins, first in def2-SVP, from the neutral's structure, from forms that the potential proposed and, with up to 8 atoms, from stretched and bent ones. It's the lowest form that any start reached, even if its bonds changed. Other isomers weren't searched for, and may lie lower.", "energies": "Differences of single points on those structures, with all electrons and scalar relativity (X2C), in x2c-TZVPPall with diffuse s, p and d functions (on H, x2c-TZVPall with a diffuse s). Each electronic state is the lowest found in ωB97X-D3(BJ), and the other methods start from it. Open shells are unrestricted, and so is a singlet where that was found to lower it. The main method is ωB97M-V, whose VV10 term is added after convergence, and B2GP-PLYP is a double hybrid. Each species has the spin that is lowest in ωB97M-V, unless all three other functionals put another lower. PBE0, and r²SCAN more so, tend to spread a hole or an extra electron too widely, which makes such ions too stable. An anion counts only if it holds its electron, in ωB97M-V and at its own structure, since the energy of one that doesn't depends on the basis.", "CCSD(T)": "On BHandHLYP's determinant of the same state, in x2c-QZVPPall with diffuse s to f functions (on H, x2c-TZVPPall with diffuse s and p). The empty orbitals are cut to the natural ones with fillings over about 10⁻⁴, and MP2 adds the rest. The valence is correlated, with the outer core of groups 1 to 12 and the filled d shell of groups 13 and 14. It isn't extrapolated to a complete basis.", "shared_terms": "Every method's value includes the same spin–orbit shift, from two-component X2C with Boettger's screening, in a split-valence basis, with 30% exact and 70% non-collinear Slater exchange, whose spin part is scaled where a transition metal's spin would otherwise change. In tests that scaling itself lowered a state by up to 0.14 eV (2% of an ionisation energy), and which states had it isn't recorded. The shift can also miss much of a degenerate level's lowering, which matters most in small radicals of heavy metals. Adiabatic values and thresholds are for 0 K, with the same unscaled zero-point energies. Vertical ones have none. An affinity is positive where the anion lies below the neutral.", "neutrals_whose_search_was_refined_in_PBE0-D3(BJ)_in_dft": ["TiMe", "CH3"]}, "checks_against_measurements": ["On 24 measured vertical ionisation energies of transition metals' compounds (d⁰ and d¹⁰ halides and oxides, metallocenes and two carbonyls), ωB97M-V is off by a mean of 0.22 eV (2.3%), which passes the limit of 5% that was set beforehand, as do its trends. It had no case like this one, so this counts as unchecked.", "On 23 measured adiabatic ionisation energies of transition metals' compounds (small oxides, carbonyls, Cp compounds and three monofluorides), ωB97M-V is off by a mean of 0.22 eV (2.9%), which passes the limit of 5% that was set beforehand, as do its trends. It had no case like this one, so this counts as unchecked.", "On 36 measured adiabatic electron affinities of transition metals' compounds (mostly oxides and carbonyls, with only two halides), ωB97M-V is off by a mean of 0.20 eV (9.8%), which passes the limit of 12% that was set beforehand, as do its trends. It had no case like this one, so this counts as unchecked.", "On 14 measured vertical detachment energies (two thirds of them of metal halides' closed-shell anions), ωB97M-V is off by a mean of 0.13 eV (2.7%), but that is too few to judge. It gave no value for 1 more. Its mean signed error is -2.0%, and its largest is 0.22 eV. Its differences between related molecules are 17% off, and 5 of the 5 that are clearly not zero have the right sign. The other methods' mean errors are PBE0-D3(BJ) 11.1% on 14, r²SCAN-D4 15.0% on 14, B2GP-PLYP-D3(BJ) 5.4% on 14, CCSD(T) 1.2% on 14.", "On 16 measured thresholds of dissociative ionisation (of halomethanes, three hydrides and three carbonyls), ωB97M-V is off by a mean of 0.25 eV (2.1%), which passes the limit of 3% that was set beforehand, as do its trends. It had no case like this one, so this counts as unchecked.", "Vertical affinities and the other thresholds have no check of their own."], "check_of_the_search": "120 of these molecules, of up to 25 atoms, were drawn at random and calculated again from other starts, with twice the search. Of 63 main-group ones, 59 kept their ionisation energies and adiabatic affinity within 0.05 eV (about 0.5% of an ionisation energy), and in 1 a value changed by over 0.2 eV or only one search found the ion. Of 57 with a transition metal, 54 kept their ionisation energies and adiabatic affinity within 0.05 eV (about 0.5% of an ionisation energy), and in none a value changed by over 0.2 eV or only one search found the ion.", "check_in_a_second_code": "Psi4 1.11 repeated ωB97M-V's single points for 56 small molecules drawn at random, from its own first guess and with no search for the electronic state. Of 99 adiabatic ionisation energies and affinities, 88 agree within 0.02 eV (about 0.2% of an ionisation energy, or 1% of an affinity), and 9 differ by over 0.1 eV. In 8 of those Psi4's total energies are the higher, as they would be if it stopped in a higher state. The median difference is 0.3 meV. ", "doubts": ["Some of these results are doubtful; see the notes after them."], "ionisation": {"vertical_ionisation_energy": {"eV": {"ωB97M-V": 6.29, "PBE0-D3(BJ)": 6.48, "r²SCAN-D4": 6.63, "B2GP-PLYP-D3(BJ)": 6.33, "CCSD(T)": 6.4}, "agreement": "They agree on its sign, and span 0.34 eV (5% of ωB97M-V's).", "of_which_eV": {"spin–orbit": 0.0}}, "adiabatic_ionisation_energy": {"eV": {"ωB97M-V": 6.26, "PBE0-D3(BJ)": 6.44, "r²SCAN-D4": 6.59, "B2GP-PLYP-D3(BJ)": 6.31, "CCSD(T)": 6.38}, "agreement": "They agree on its sign, and span 0.33 eV (5% of ωB97M-V's).", "of_which_eV": {"zero-point": 0.01, "spin–orbit": 0.0}}, "the_ion's_relaxation_from_the_neutral's_structure_in_ωB97M-V_eV": -0.03, "the_orbital_that_is_emptied_in_ωB97M-V": {"percent_on": {"Ti 4s": 75, "Ti 3d": 19, "beyond the free atoms' filled and partly filled shells": 5}, "rms_radius_Å": 1.9, "without_that_electron_it_is_a": "triplet"}}, "attachment": {"vertical_electron_affinity": {"eV": {"ωB97M-V": 0.71, "PBE0-D3(BJ)": 0.56, "r²SCAN-D4": 0.53, "B2GP-PLYP-D3(BJ)": 0.66, "CCSD(T)": 0.86}, "agreement": "They agree on its sign, and span 0.33 eV (46% of ωB97M-V's).", "of_which_eV": {"spin–orbit": 0.0}}, "adiabatic_electron_affinity": {"eV": {"ωB97M-V": 0.74, "PBE0-D3(BJ)": 0.59, "r²SCAN-D4": 0.54, "B2GP-PLYP-D3(BJ)": 0.7, "CCSD(T)": 0.9}, "agreement": "They agree on its sign, and span 0.36 eV (49% of ωB97M-V's).", "of_which_eV": {"zero-point": 0.03, "spin–orbit": 0.0}}, "anion's_vertical_detachment_energy": {"eV": {"ωB97M-V": 0.75, "PBE0-D3(BJ)": 0.6, "r²SCAN-D4": 0.56, "B2GP-PLYP-D3(BJ)": 0.7, "CCSD(T)": 0.9}, "agreement": "They agree on its sign, and span 0.34 eV (45% of ωB97M-V's).", "of_which_eV": {"spin–orbit": 0.0}}, "the_ion's_relaxation_from_the_neutral's_structure_in_ωB97M-V_eV": -0.01, "the_extra_electron's_orbital_in_the_relaxed_anion_in_ωB97M-V": {"percent_on": {"Ti 4s": 71, "Ti 3d": 6, "beyond the free atoms' filled and partly filled shells": 19}, "rms_radius_Å": 2.8, "without_that_electron_it_is_a": "quartet"}}, "breaking": {"a_threshold_is": "The least energy that an electron has to bring, for two parts at rest in their lowest forms. An ion can appear later than that, since no barrier or rate of breaking is calculated, and attachment happens only at the molecule's resonances, which aren't calculated either. A negative threshold means that the step gives out energy. To break a bond into neutrals or an ion pair, an electron usually has to excite the molecule first, which can take several eV more than the energy given. Only the breaks that are listed were calculated, and another, such as one within a ligand or the loss of H2 or HX, may need less.", "breaks": [{"parts": [{"species": "Ti", "name": "titanium atom", "spins": {"Ti": "triplet", "Ti⁺": "quartet", "Ti⁻": "quartet"}, "in_ωB97M-V_eV": {"adiabatic ionisation energy": 6.6, "adiabatic electron affinity": 0.06}}, {"species": "CH3", "name": "methyl radical", "spins": {"CH3": "doublet", "CH3⁺": "singlet", "CH3⁻": "singlet"}, "in_ωB97M-V_eV": {"adiabatic ionisation energy": 9.74, "adiabatic electron affinity": 0.05}}], "thresholds": [{"bond dissociation energy at 0 K": "TiMe → Ti + CH3", "eV": {"ωB97M-V": 2.11, "PBE0-D3(BJ)": 2.48, "r²SCAN-D4": 2.78, "B2GP-PLYP-D3(BJ)": 1.99, "CCSD(T)": 1.99}, "agreement": "They agree on its sign, and span 0.79 eV (37% of ωB97M-V's).", "of_which_eV": {"zero-point": -0.09, "spin–orbit": 0.0}}, {"dissociative ionisation": "e⁻ + TiMe → Ti⁺ + CH3 + 2 e⁻", "eV": {"ωB97M-V": 8.71, "PBE0-D3(BJ)": 8.9, "r²SCAN-D4": 8.89, "B2GP-PLYP-D3(BJ)": 8.81, "CCSD(T)": 9.08}, "agreement": "They agree on its sign, and span 0.37 eV (4% of ωB97M-V's).", "of_which_eV": {"zero-point": -0.09, "spin–orbit": 0.0}, "dissociation_energy_of_TiMe⁺_into_these_in_ωB97M-V_eV": 2.45}, {"dissociative ionisation": "e⁻ + TiMe → Ti + CH3⁺ + 2 e⁻", "eV": {"ωB97M-V": 11.84, "PBE0-D3(BJ)": 12.48, "r²SCAN-D4": 12.93, "B2GP-PLYP-D3(BJ)": 11.77, "CCSD(T)": 11.8}, "agreement": "They agree on its sign, and span 1.16 eV (10% of ωB97M-V's).", "of_which_eV": {"zero-point": -0.05, "spin–orbit": 0.0}, "dissociation_energy_of_TiMe⁺_into_these_in_ωB97M-V_eV": 5.58}, {"dissociative attachment": "e⁻ + TiMe → Ti⁻ + CH3", "eV": {"ωB97M-V": 2.05, "PBE0-D3(BJ)": 2.1, "r²SCAN-D4": 1.95, "B2GP-PLYP-D3(BJ)": 2.11, "CCSD(T)": 2.09}, "agreement": "They agree on its sign, and span 0.16 eV (8% of ωB97M-V's).", "of_which_eV": {"zero-point": -0.09, "spin–orbit": 0.0}, "dissociation_energy_of_TiMe⁻_into_these_in_ωB97M-V_eV": 2.8}, {"dissociative attachment": "e⁻ + TiMe → Ti + CH3⁻", "eV": {"ωB97M-V": 2.06, "PBE0-D3(BJ)": 2.56, "r²SCAN-D4": 2.91, "B2GP-PLYP-D3(BJ)": 2.04, "CCSD(T)": 1.94}, "agreement": "They agree on its sign, and span 0.97 eV (47% of ωB97M-V's).", "of_which_eV": {"zero-point": -0.12, "spin–orbit": 0.0}, "dissociation_energy_of_TiMe⁻_into_these_in_ωB97M-V_eV": 2.8}, {"ion pair": "e⁻ + TiMe → Ti⁺ + CH3⁻ + e⁻", "eV": {"ωB97M-V": 8.66, "PBE0-D3(BJ)": 8.97, "r²SCAN-D4": 9.02, "B2GP-PLYP-D3(BJ)": 8.86, "CCSD(T)": 9.02}, "agreement": "They agree on its sign, and span 0.36 eV (4% of ωB97M-V's).", "of_which_eV": {"zero-point": -0.12, "spin–orbit": 0.0}}]}], "notes": ["In ωB97M-V the lowest dissociative ionisation here is e⁻ + TiMe → Ti⁺ + CH3 + 2 e⁻, at 8.71 eV. It's the lowest in the other methods too.", "In ωB97M-V the lowest dissociative attachment here is e⁻ + TiMe → Ti⁻ + CH3, at 2.05 eV. Another is lower in B2GP-PLYP-D3(BJ) and CCSD(T)."]}, "structures": [{"species": "TiMe", "spin": "quartet", "⟨S²⟩_in_ωB97M-V": 3.76, "spins_relaxed": ["doublet", "quartet"], "electronic_energies_of_other_low_spins_over_this_one_eV": {"doublet": {"ωB97M-V": 0.21, "PBE0-D3(BJ)": 0.46, "r²SCAN-D4": 0.48, "B2GP-PLYP-D3(BJ)": 0.35, "note": "This is a mixture of spins (⟨S²⟩ is 0.95 in ωB97M-V), so the pure doublet's gap may differ much."}}, "in_ωB97X-D3(BJ)": {"parts": [{"part": "Ti", "count": 1, "Hirshfeld_charge_e": 0.27, "Hirshfeld_spin": 2.95}, {"part": "Me", "count": 1, "distances_Å": {"Ti–C": 2.131}, "Hirshfeld_charge_e": -0.28, "Hirshfeld_spin": 0.05}], "zero_point_energy_eV": 0.901, "harmonic_wavenumbers_cm⁻¹": "425 426 485 1170 1442 1442 2998 3075 3075", "atoms_Å": "Ti 0.000 0.000 0.000; C 0.852 -0.564 1.870; H 0.948 -1.655 1.961; H 1.857 -0.137 2.004; H 0.239 -0.221 2.716"}}, {"species": "TiMe⁺", "spin": "triplet", "⟨S²⟩_in_ωB97M-V": 2.01, "spins_relaxed": ["singlet", "triplet", "quintet"], "electronic_energies_of_other_low_spins_over_this_one_eV": {"singlet": {"ωB97M-V": 0.45, "PBE0-D3(BJ)": 0.47, "r²SCAN-D4": 0.5, "B2GP-PLYP-D3(BJ)": 0.49, "note": "This is a mixture of spins (⟨S²⟩ is 1.00 in ωB97M-V), so the pure singlet's gap may differ much. It's probably about twice as large."}}, "starts_relaxed": {"by the learned potential": 24, "by DFT": 7}, "in_ωB97X-D3(BJ)": {"parts": [{"part": "Ti", "count": 1, "Hirshfeld_charge_e": 1.08, "Hirshfeld_spin": 2.0}, {"part": "Me", "count": 1, "distances_Å": {"Ti–C": 2.059}, "Hirshfeld_charge_e": -0.08, "Hirshfeld_spin": 0.01}], "zero_point_energy_eV": 0.911, "harmonic_wavenumbers_cm⁻¹": "431 432 548 1217 1418 1418 3016 3104 3106", "atoms_Å": "Ti 0.000 0.000 0.000; C 0.955 0.309 -1.797; H 0.334 -0.035 -2.634; H 1.907 -0.236 -1.837; H 1.169 1.375 -1.951"}}, {"species": "TiMe⁻", "spin": "triplet", "⟨S²⟩_in_ωB97M-V": 2.03, "spins_relaxed": ["singlet", "triplet", "quintet"], "electronic_energies_of_other_low_spins_over_this_one_eV": {"singlet": {"ωB97M-V": 0.42, "PBE0-D3(BJ)": 0.45, "r²SCAN-D4": 0.5, "B2GP-PLYP-D3(BJ)": 0.5, "note": "This is a mixture of spins (⟨S²⟩ is 1.01 in ωB97M-V), so the pure singlet's gap may differ much. It's probably about twice as large."}}, "starts_relaxed": {"by the learned potential": 30, "by DFT": 8}, "in_ωB97X-D3(BJ)": {"parts": [{"part": "Ti", "count": 1, "Hirshfeld_charge_e": -0.56, "Hirshfeld_spin": 1.98}, {"part": "Me", "count": 1, "distances_Å": {"Ti–C": 2.196}, "Hirshfeld_charge_e": -0.44, "Hirshfeld_spin": 0.02}], "zero_point_energy_eV": 0.876, "harmonic_wavenumbers_cm⁻¹": "366 367 405 1119 1438 1438 2952 3024 3024", "atoms_Å": "Ti 0.000 0.000 0.000; C 0.866 -0.577 1.934; H 0.967 -1.672 2.025; H 1.872 -0.146 2.077; H 0.244 -0.237 2.780"}}], "notes_on_the_results": {"doubts": ["ωB97M-V is 0.37 eV from CCSD(T) for e⁻ + TiMe → Ti⁺ + CH3⁻ + e⁻ (and over 0.35 eV for 1 more threshold), so the main value is unsure.", "The methods disagree on the spin of Ti: the quintet is lower in r²SCAN-D4, by up to 0.37 eV. The relaxed Ti is taken as the triplet in every method."]}, "run_times": ["ωB97X-D3(BJ) relaxations of a neutral species, with its vibrations, and its single points in four functionals and with spin–orbit coupling, and its ions at that structure, its Hartree–Fock orbitals and its dipole in small fields, in PySCF, 3 runs (1 to 5 atoms): 35 to 352 s each on 4 vCPUs (AMD EPYC).", "CCSD(T) in a quadruple-zeta basis, in PySCF, 9 runs (1 to 5 atoms): 9 to 231 s each on 4 vCPUs (AMD EPYC, Intel Xeon).", "search over the ions' shapes, conformers and spins, with the learned potential OrbMol-v2, 2 runs (4 to 5 atoms): 17 to 24 s each on 4 vCPUs (AMD EPYC, Intel Xeon).", "ωB97X-D3(BJ) relaxations of a cation, with its vibrations, and its single points in four functionals and with spin–orbit coupling, in PySCF, 3 runs (1 to 5 atoms): 17 to 256 s each on 4 vCPUs (AMD EPYC).", "ωB97X-D3(BJ) relaxations of an anion, with its vibrations, and its single points in four functionals and with spin–orbit coupling, in PySCF, 3 runs (1 to 5 atoms): 29 to 427 s each on 4 vCPUs (AMD EPYC)."]}